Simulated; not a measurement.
{"formula": "Rb2AuBr", "space_group": "Cmcm", "property": "refractive index and optical absorption", "method": {"name": "r²SCAN+rVV10 by independent particles, moved to HSE06's gap, without excitons, local fields, phonons or spin–orbit coupling", "program": "dft", "known_error": "In our tests on 54 crystals with direct gaps over 1.2 eV, it missed the refractive index measured below the gap by 3% on average, while Abbe numbers were about a quarter too high, and absorption near the edge was often only half the measured."}, "notes": ["If p, d or f levels of Au form a band edge, spin–orbit coupling mixes them, which can brighten a weak or forbidden transition, though not one that parity forbids, and can shrink the spread between polarisations.", "Coordinates of k are in the reciprocal axes of the conventional cell."], "caution": "The crystal's structure or ground state is in some doubt; see the notes after the results.", "values": {"refractive_index_at_long_wavelengths": 2.19, "electronic_permittivity": 4.82, "refractive_index_at_589_nm": 2.46, "refractive_index_at_589_nm_by_polarisation": {"along a": 2.27, "along b": 2.42, "along c": 2.69}, "birefringence_at_long_wavelengths": 0.492, "birefringence_at_589_nm": 0.421, "abbe_number": null, "onset_of_direct_absorption_at_1_per_μm_eV": 1.7, "onset_above_band_gap_eV": 0.99, "onset_of_direct_absorption_at_10_per_μm_eV": 2.02, "direct_absorption_at_589_nm_per_μm": 10, "efficiency_of_an_ideal_solar_cell_0.5_μm_thick_by_direct_absorption_percent": 9.3}, "structure": {"cell": {"a": 4.798, "b": 26.114, "c": 4.812}, "sites": [["Rb", "4c", 0, 0.0625, 0.25], ["Rb", "4c", 0, 0.3204, 0.25], ["Au", "4c", 0, 0.4671, 0.25], ["Br", "4c", 0, 0.1896, 0.25]], "relaxed_in": "r²SCAN+rVV10", "starting_structure": "a calculated one from the Alexandria database"}, "ground_state": {"method": "r²SCAN+rVV10", "program": "dft", "energy_above_hull_meV_per_atom": 18, "magnetic_order": "none"}, "notes_on_the_results": {"notes": ["Every transition is moved up by 0.04 eV, which makes the least direct gap 0.71 eV, as in HSE06. That is also its band gap.", "The transition across r²SCAN+rVV10's least direct gap, at the zone-boundary point k = (0.5, 0.5, 0), is forbidden or nearly so: its Kane energy 2|p|²/m is under 0.01 eV. The first transition at that point whose mean Kane energy is 1 eV or more lies 1.58 eV higher.", "Direct absorption that is under 1 per μm, but can still matter in a thick piece, begins at the least direct gap of 0.71 eV.", "Some polarisation reaches 1 per μm at 1.68 eV, and at 2.25 eV all of them do, a spread of 0.57 eV. By axis, it is first reached at 2.25 eV along a, 2.15 eV along b and 1.68 eV along c.", "Up to 8 eV, the mean ε₂, smoothed by 0.1 eV, has peaks of 6.3 at 3.2 eV and 2.3 at 7.9 eV.", "Light of 589 nm lies above the direct gap, so the index there is the real part of a complex one, which we haven't tested and which can change fast with the wavelength. The mean index doesn't rise from 656 nm to 486, where it is 2.57 and 2.44, so it has no Abbe number.", "The mean indices, the absorption, its onsets and the efficiency are from n and k averaged over the three principal polarisations, whose permittivities are the eigenvalues of the complex tensor. The electronic permittivity is the mean of those eigenvalues in the static limit, and so needn't be the mean index squared. At 589 nm the three polarisations have indices of 2.27, 2.42 and 2.69, and coefficients 4πk/λ of 0.39, 0.91 and 30 per μm. Where the polarisations differ much, a real film or powder can be far from their mean, depending on its grains' size and orientation.", "Sunlight (AM1.5G) offers 60.1 mA/cm² above the band gap of 0.71 eV, of which a film 500 nm thick on a mirror, with no reflection at its front, absorbs 24.7. With only the radiative loss of a perfect absorber with that gap, a film's efficiency would be 9.3%.", "The onsets share the error of HSE06's gap. In our tests on 27 semiconductors to which it gave under 1 eV, HSE06 missed the measured gap by 0.2 eV on average.", "The remaining notes are on the crystal's structure and ground state.", "In our tests on compounds of Rh, Ir, Pd, Pt or Au with oxygen or a halogen, so narrow a gap in r²SCAN+rVV10 was typically 45 to 65% narrower than HSE06's, which may itself be too wide."]}, "run_times": {"this_property": ["HSE06 single point with band energies (8 atoms, 72 k-points, bands at 2 k-points): 16 s on 16 vCPUs (AMD EPYC).", "r²SCAN+rVV10 single point with independent-particle optics (8 atoms, 120 k-points, 60-point k-mesh for the optics, 96 bands, k·p interpolation between the k-points): 86 s on 4 vCPUs (Intel Xeon).", "r²SCAN+rVV10 single point with independent-particle optics (8 atoms, 120 k-points, 1 k-point for the optics, 15 empty bands): 19 s on 4 vCPUs (AMD EPYC).", "Together these used 11 vCPU-minutes."]}}